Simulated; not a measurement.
{"formula": "Rb2Y2Se3S", "space_group": "P3m1", "property": "refractive index and optical absorption", "method": {"name": "r²SCAN+rVV10 by independent particles, moved to HSE06's gap, without excitons, local fields, phonons or spin–orbit coupling", "program": "dft", "known_error": "In our tests on 54 crystals with direct gaps over 1.2 eV, it missed the refractive index measured below the gap by 3% on average, while Abbe numbers were about a quarter too high, and absorption near the edge was often only half the measured."}, "notes": ["The onsets share the error of HSE06's gap. In our tests on 150 semiconductors to which it gave 1 to 4 eV, HSE06 missed the measured gap by 0.3 eV on average, and was up to about 1 eV too narrow in ionic ones.", "The remaining notes are on the crystal's structure and ground state.", "The gap in r²SCAN+rVV10 is typically 20 to 30% too narrow, by our tests."], "caution": "Some of these results are doubtful; see the notes after them.", "structure": {"cell": {"a": 4.154, "c": 15.68}, "sites": [["Rb", "1a", 0, 0, 0], ["Rb", "1b", "1/3", "2/3", 0.4925], ["Y", "1c", "2/3", "1/3", 0.2385], ["Y", "1c", "2/3", "1/3", 0.7463], ["Se", "1a", 0, 0, 0.3399], ["Se", "1a", 0, 0, 0.6457], ["Se", "1b", "1/3", "2/3", 0.8473], ["S", "1b", "1/3", "2/3", 0.1477]], "relaxed_in": "r²SCAN+rVV10", "starting_structure": "a calculated one from the Open Quantum Materials Database"}, "values": {"refractive_index_at_long_wavelengths": 2.22, "electronic_permittivity": 4.93, "refractive_index_at_589_nm": 2.34, "refractive_index_at_589_nm_by_polarisation": {"across c": 2.38, "along c": 2.27}, "birefringence_at_long_wavelengths": 0.085, "birefringence_at_589_nm": 0.115, "abbe_number": 13, "onset_of_direct_absorption_at_1_per_μm_eV": 3.61, "onset_above_band_gap_eV": 0.85, "onset_of_direct_absorption_at_10_per_μm_eV": 3.74, "direct_absorption_at_589_nm_per_μm": 0, "efficiency_of_an_ideal_solar_cell_0.5_μm_thick_by_direct_absorption_percent": 0.6}, "ground_state": {"method": "r²SCAN+rVV10", "program": "dft", "energy_above_hull_meV_per_atom": 6, "magnetic_order": "none"}, "notes_on_the_results": {"notes": ["Every transition is moved up by 0.58 eV, which makes the least direct gap 3.61 eV, as in HSE06. The band gap in HSE06 is 2.77 eV, and without phonons nothing is absorbed between the two.", "The transition across r²SCAN+rVV10's least direct gap, at M, is allowed: its Kane energy 2|p|²/m is 1.62 eV, as a mean over polarisations (2.4 across c and 0.00 along c). Another strong transition lies only 0.14 eV higher, and isn't counted.", "Some polarisation reaches 1 per μm at 3.61 eV, and at 3.69 eV all of them do, a spread of 0.08 eV. By axis, it is first reached at 3.61 eV across c and 3.69 eV along c.", "Up to 11 eV, the mean ε₂, smoothed by 0.1 eV, has peaks of 7.8 at 4.2 eV and 7.7 at 6.5 eV.", "Sunlight (AM1.5G) offers 3.4 mA/cm² above the band gap of 2.77 eV, of which a film 500 nm thick on a mirror, with no reflection at its front, absorbs 0.3 by direct transitions. With only the radiative loss of a perfect absorber with that gap, a film's efficiency would be 0.6%. With so indirect a gap a real film also absorbs with a phonon's help, as silicon does, and could be far more efficient.", "Spin–orbit coupling, which is left out, narrows the least direct gap by 0.07 eV, and may move the onsets by as much."]}, "run_times": {"this_property": ["HSE06 single point (8 atoms, 72 k-points): 39 s on 16 vCPUs (Intel Xeon).", "r²SCAN+rVV10 single point with independent-particle optics (8 atoms, 98 k-points, 99 bands, k·p interpolation between the k-points): 24 s on 4 vCPUs (AMD EPYC).", "r²SCAN+rVV10 single point with independent-particle optics (8 atoms, 98 k-points, 1 k-point for the optics, 28 empty bands): 17 s on 4 vCPUs (AMD EPYC).", "Together these used 13 vCPU-minutes."]}}